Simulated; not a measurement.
{"formula": "LaSbO4", "space_group": "I4_1/a", "property": "Bader charges", "method": {"name": "r²SCAN, with Bader's analysis of the density", "program": "our DFT code", "known_error": "In our tests on over 100 crystals, our DFT code's and VASP's mean charges of an element differed by 0.01 e in the median, and by about 0.3 e at most, in perchlorates, where our DFT code's match a calculation with all the electrons."}, "notes": ["A Bader charge is not an oxidation state: in a salt it's usually smaller, and in an alloy it also counts how the atoms share the space.", "Our own script averages the atoms' charges, and gives any maximum of the density on a bond between two like atoms of a non-metal or metalloid to those atoms.", "The values leave out spin–orbit coupling.", "The remaining notes are on the crystal's structure and ground state.", "The gap in r²SCAN is typically 20 to 30% too narrow, by our tests."], "caution": "The crystal's structure or ground state is in some doubt; see the notes after the results.", "values": {"mean_charges_e": {"La": 2.27, "Sb": 2.91, "O": -1.3}, "mean_basin_volumes_Å3": {"La": 17.6, "Sb": 11.0, "O": 14.4}}, "structure": {"origin_choice": 2, "cell": {"a": 5.425, "c": 11.72}, "sites": [["La", "4a", 0, 0.25, 0.125], ["Sb", "4b", 0, 0.25, 0.625], ["O", "16f", 0.1647, 0.0039, 0.7102]], "relaxed_in": "r²SCAN", "starting_structure": "a calculated one from the Alexandria database"}, "ground_state": {"method": "r²SCAN", "program": "our DFT code", "energy_above_hull_meV_per_atom": 52, "magnetic_order": "none"}, "notes_on_the_results": {"notes": ["The remaining notes are on the crystal's structure and ground state.", "The crystal lies 52 meV per atom above another structure of this formula, one from the Materials Project in space group P2_1/c."]}, "run_times": {"this_property": ["Our DFT code, r²SCAN single point with Bader charges (12 atoms, 245 k-points): 16 s on 4 vCPUs (Intel Xeon)."]}}